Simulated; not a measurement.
{"formula": "HgCd3S4", "space_group": "Pmn2_1", "property": "refractive index and optical absorption", "method": {"name": "r²SCAN+rVV10 by independent particles, moved to HSE06's gap, without excitons, local fields, phonons or spin–orbit coupling", "program": "dft", "known_error": "In our tests on 54 crystals with direct gaps over 1.2 eV, it missed the refractive index measured below the gap by 3% on average, while Abbe numbers were about a quarter too high, and absorption near the edge was often only half the measured."}, "notes": ["The onsets share the error of HSE06's gap. In our tests on 150 semiconductors to which it gave 1 to 4 eV, HSE06 missed the measured gap by 0.3 eV on average, and was up to about 1 eV too narrow in ionic ones.", "The remaining notes are on the crystal's structure and ground state.", "Without spin–orbit coupling, a narrow gap in r²SCAN+rVV10 of a compound of Sb, Te, Hg or Tl can be too wide as well as too narrow."], "structure": {"cell": {"a": 8.297, "b": 7.186, "c": 6.758}, "sites": [["Hg", "2a", 0, 0.1666, 0], ["Cd", "2a", 0, 0.8337, 0.4994], ["Cd", "4b", 0.2501, 0.3333, 0.4993], ["S", "2a", 0, 0.1667, 0.3787], ["S", "2a", 0, 0.8311, 0.8747], ["S", "4b", 0.2483, 0.6657, 0.3747]], "relaxed_in": "r²SCAN+rVV10", "starting_structure": "a calculated one from the Alexandria database"}, "values": {"refractive_index_at_long_wavelengths": 2.4, "electronic_permittivity": 5.75, "refractive_index_at_589_nm": 2.63, "refractive_index_at_589_nm_by_polarisation": {"along a": 2.62, "along b": 2.62, "along c": 2.66}, "birefringence_at_long_wavelengths": 0.008, "birefringence_at_589_nm": 0.039, "abbe_number": null, "onset_of_direct_absorption_at_1_per_μm_eV": 1.79, "onset_above_band_gap_eV": 0.03, "onset_of_direct_absorption_at_10_per_μm_eV": 3.07, "direct_absorption_at_589_nm_per_μm": 4.9, "efficiency_of_an_ideal_solar_cell_0.5_μm_thick_by_direct_absorption_percent": 26.6}, "ground_state": {"method": "r²SCAN+rVV10", "program": "dft", "energy_above_hull_meV_per_atom": 13, "magnetic_order": "none"}, "notes_on_the_results": {"notes": ["Every transition is moved up by 0.63 eV, which makes the least direct gap 1.75 eV, as in HSE06. That is also its band gap.", "The transition across r²SCAN+rVV10's least direct gap, at Γ, is allowed: its Kane energy 2|p|²/m is 5.21 eV, as a mean over polarisations (7.9 along a, 7.8 along b and 0.00 along c). That is summed over the 2 transitions within about 0.03 eV of the lowest. Another strong transition lies only 0.06 eV higher, and isn't counted.", "The polarisations' onsets lie close together: their spread, from where one reaches 1 per μm to where all do, is 0.06 eV.", "Up to 9 eV, the mean ε₂, smoothed, has peaks of 5.1 at 4.5 eV, 6.2 at 5.8 eV, 8.4 at 7.6 eV and 7.5 at 8.7 eV.", "Light of 589 nm lies above the direct gap, so the index there is the real part of a complex one, which we haven't tested and which can change fast with the wavelength. The mean index doesn't rise from 656 nm to 486, where it is 2.68 and 2.59, so it has no Abbe number.", "Sunlight (AM1.5G) offers 20.9 mA/cm² above the band gap of 1.75 eV, of which a film 500 nm thick on a mirror, with no reflection at its front, absorbs 19.9. With only the radiative loss of a perfect absorber with that gap, a film's efficiency would be 26.6%."]}, "run_times": {"this_property": ["HSE06 single point (16 atoms, 54 k-points): 27 s on 32 vCPUs (AMD EPYC).", "r²SCAN+rVV10 single point with independent-particle optics, 2 runs (16 atoms, 48 k-points): 59 s (1 k-point for the optics, 25 empty bands) and 8.6 min (74 empty bands) on 4 vCPUs (AMD EPYC).", "Together these used 53 vCPU-minutes."]}}